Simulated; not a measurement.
{"formula": "BaZn3V2O8(OH)2", "space_group": "R-3m", "property": "doping limits", "method": {"name": "r²SCAN supercells of the charged native defects, at one k-point, corrected for their size, and set against HSE06's band edges", "program": "VASP 6.6.1, with our DFT code for the band edges and the permittivity, and pydefect 0.10.1 for the correction", "known_error": "Where two crystals' limits differed by 0.75 eV or more, the one with the lower value had reached the higher measured carrier density in 26 of 26 p-type pairs, mostly against three oxides, and 36 of 47 n-type ones, and in wide gaps the limits can be too hopeful by 0.7 eV or more."}, "notes": ["A limit is the Fermi level at which the first of these native defects costs nothing, and says nothing of whether a dopant dissolves or is shallow.", "The remaining notes are on the crystal's structure and ground state.", "In our tests on thirteen oxides of pentavalent V, the gap in r²SCAN was from 13% narrower than the measured one to 30% wider, and more often wider."], "caution": "Some of these results are doubtful; see the notes after them.", "values": {"host_band_gap_eV": 4.66, "p_type_limit_above_valence_band_eV": null, "n_type_limit_below_conduction_band_eV": 1.29, "growth_for_these_limits": "the best for each doping"}, "structure": {"cell": {"a": 5.941, "c": 20.941}, "sites": [["Ba", "3a", 0, 0, 0], ["Zn", "9d", 0.5, 0, 0.5], ["V", "6c", 0, 0, 0.4121], ["O", "6c", 0, 0, 0.2102], ["O", "6c", 0, 0, 0.3326], ["O", "18h", 0.1607, 0.8393, 0.562], ["H", "6c", 0, 0, 0.2577]], "relaxed_in": "r²SCAN", "starting_structure": "a measured one from the Crystallography Open Database"}, "ground_state": {"method": "r²SCAN", "program": "our DFT code", "energy_above_hull_meV_per_atom": 0, "magnetic_order": "none"}, "notes_on_the_results": {"notes": ["By its imaginary polar vibration the perfect crystal would distort at 0 K, and these numbers are for the undistorted form.", "The limits are from vacancies of Ba, Zn, V, O and H; the vacancies of whole VO₄ and OH ions; interstitial Ba, Zn, V, O and H; the antisites O on Ba, O on Zn, O on V, O on H, Ba on O, Zn on O, V on O, V on Ba, V on Zn, H on O, Zn on V, H on Ba, H on Zn and H on V. Net charges are in brackets, with any spin. With its electrons paired, each is taken at its usual charges, or, if it has none, at growing charges of both signs, up to one that is too great for it, and beyond 4 only as far as its ions' full charges lead. Unpaired electrons are tried where one of those states has a level for them. A listed state needn't be the defect's stable one anywhere in the gap, and at a high charge may include carriers that the host traps beside it. No molecular ion was calculated as an interstitial. The supercell has 72 atoms, and its images lie 9.8 Å apart. There, at one mean-value k-point, away from Γ, VASP relaxed 182 defect structures with PBEsol, and then, with r²SCAN, each defect's best at each charge that it held. A relaxation stops, often at its first step in the second functional, once it is predicted to gain under 4 meV more in the first or 8 meV in the second, and that gain is counted. One that runs out of steps may have up to 50 meV left. The size correction (after Kumagai and Oba) uses a static permittivity taken as 12 to 54 by axis. In our DFT code's perturbation theory with r²SCAN a polar vibration is imaginary, at 21i cm⁻¹, so the crystal has no static permittivity of its own, and that vibration is taken as real and very soft.", "Aligned by the mean electrostatic potential, HSE06's valence-band top lies 0.90 eV below r²SCAN's, and its conduction-band bottom 0.53 eV above r²SCAN's, whose gap is 3.22 eV with the supercell's settings. HSE06 can make a gap this wide too narrow, and both limits too hopeful. In our tests the limits were up to 0.7 eV too hopeful in main-group oxides and nitrides, and the gaps fell shortest in salts, while those of titanates and a tantalate were about right. The chemical potentials are bounded by the crystal's competing phases, calculated in our DFT code with r²SCAN at 0 K, and by H₂ and O₂ at 1000 K and 1 bar, with free energies from CODATA and the NIST-JANAF tables. Any lower form of its own formula is ignored.", "p-type limit: not settled, since the atoms didn't settle around one form of interstitial V (5+) and one form of Zn on O (4+) and the whole cell rearranged around one form of Ba on O (4+) and V on O (7+), which might pin first. The structures that did settle put it at 1.40 eV or more, counted from the valence-band top into the gap. With the Fermi level at that value, interstitial H (+) costs nothing. This is with chemical potentials, counted from the elements at 0 K, of −6.63 eV for Ba, −2.17 eV for Zn, −6.32 eV for V, −1.10 eV for O and −1.23 eV for H, in equilibrium with O₂ gas at 1000 K and 1 bar, solid Ba₂ZnV₂O₈ from the Materials Project, solid ZnO from the Materials Project and solid Zn₃V₂O₈ from the Materials Project.", "In that growth, with the Fermi level at the valence-band top, the formation energies, in the order in which the donors would pin it, are −1.40 eV for interstitial H (+), −4.16 eV for V on Zn (3+), −2.68 eV for V on Zn (2+, spin 1/2), −3.73 eV for the VO₄ vacancy (3+), −2.20 eV for the O vacancy (2+), −4.34 eV for Zn on O (4+), −3.46 eV for Ba on O (4+), −4.24 eV for interstitial V (5+), −0.81 eV for the OH vacancy (+), −1.56 eV for interstitial Zn (2+), −2.27 eV for Zn on O (3+, spin 1/2), −1.45 eV for V on Ba (3+), −1.31 eV for V on O (4+, spin 1/2), −1.51 eV for V on O (5+), −0.52 eV for Zn on O (2+), −0.49 eV for Ba on O (3+, spin 1/2), 0.45 eV for V on O (3+, spin 1), 0.57 eV for interstitial Ba (2+), 1.06 eV for O on H (2+, spin 1/2), 0.77 eV for H on O (+), 0.88 eV for the O vacancy (+, spin 1/2), 1.32 eV for interstitial Zn (+, spin 1/2), 4.12 eV for O on Zn (3+, spin 1/2), 2.97 eV for V on O (2+, spin 3/2), 1.90 eV for O on H (+), 3.93 eV for O on Zn (2+), 2.72 eV for Zn on O (+, spin 1/2), 7.63 eV for O on V (2+, spin 1/2), 4.94 eV for O on Zn (+, spin 1/2), 5.01 eV for O on Ba (+, spin 1/2), 6.27 eV for V on O (+, spin 2) and 8.15 eV for O on V (+, spin 1). Where a defect costs more at a greater charge, by these energies it never takes that charge with the Fermi level in the gap. For interstitial V (4+), Ba on O (2+), a lower form of V on O (5+), a lower form of V on Ba (3+) and V on Ba (2+) there is only a rough estimate from PBEsol, by which each would pin the Fermi level later. Interstitial H (+) has 1 O at 1.04 Å.", "n-type limit: 1.29 eV, counted from the conduction-band bottom into the gap. With the Fermi level there, the Ba vacancy (2−) costs nothing. This is in the growth that favours n-type doping most, with chemical potentials, counted from the elements at 0 K, of −5.60 eV for Ba, −1.14 eV for Zn, −3.73 eV for V, −2.14 eV for O and −0.71 eV for H, in equilibrium with H₂ gas at 1000 K and 1 bar, solid Ba₂ZnV₂O₈ from the Materials Project, solid ZnO from the Materials Project and solid Zn₃V₂O₈ from the Materials Project.", "In that growth, with the Fermi level at the conduction-band bottom, the formation energies, in the order in which the acceptors would pin it, are −2.58 eV for the Ba vacancy (2−), −2.42 eV for the Zn vacancy (2−), −1.01 eV for the H vacancy (−), −0.88 eV for H on Zn (−), −2.47 eV for O on H (3−), −1.55 eV for H on Ba (2−, spin 1/2), −1.54 eV for interstitial O (2−), −2.25 eV for Zn on V (3−), −2.18 eV for interstitial O (3−, spin 1/2), −2.72 eV for O on H (4−, spin 1/2), −0.52 eV for H on Ba (−), −1.06 eV for H on V (4−), −0.29 eV for the V vacancy (5−), 0.15 eV for interstitial H (2−, spin 1/2), 0.23 eV for O on H (2−, spin 1/2), 0.56 eV for O on Ba (2−), 0.61 eV for Zn on V (2−, spin 1/2), 1.04 eV for H on V (3−, spin 1/2), 1.55 eV for the V vacancy (4−, spin 1/2), 2.33 eV for O on Ba (4−), 1.40 eV for O on Zn (2−), 0.97 eV for interstitial H (−), 1.25 eV for interstitial O (−, spin 1/2), 4.90 eV for V on O (3−, spin 1), 5.37 eV for O on V (3−), 2.06 eV for the Zn vacancy (−, spin 1/2), 4.21 eV for Zn on O (2−), 4.83 eV for V on O (2−, spin 3/2), 3.01 eV for O on H (−), 6.34 eV for O on V (2−, spin 1/2), 3.64 eV for O on Ba (−, spin 1/2), 4.39 eV for O on Zn (−, spin 1/2), 5.41 eV for V on O (−, spin 1) and 9.68 eV for O on V (−). Where a defect costs more at a greater charge, by these energies it never takes that charge with the Fermi level in the gap. For a lower form of O on V (3−), O on V (5−) and Ba on O (2−) there is only a rough estimate from PBEsol, by which each would pin the Fermi level later. Around the Ba vacancy (2−), its 12 nearest O (at first 2.82 to 3.43 Å away) move about 0.15 Å outwards.", "O on Ba (2+), O on Zn (4+), O on V (3+) and O on H (3+) are left out, since each doesn't hold that charge here, and takes electrons from the valence band or from distant atoms. O on Ba (3−), O on Zn (4−), O on Zn (3−), O on V (7−), Ba on O (4−), Zn on O (4−), Zn on O (−) and Zn on O (3−) are left out, since each doesn't hold that charge here, and gives electrons to the conduction band or to distant atoms. Whether a defect holds a charge was tested only in PBEsol or r²SCAN, so a state that is left out might be held with the Fermi level between r²SCAN's band edge and HSE06's. One of the runs for O on Ba (3−) gave no usable energy, so a cheaper form may have been missed. A hole or an electron in a wide orbital that is made of a band's own states is taken to move with that band's edge from r²SCAN to HSE06. The formation energies above include that change, which is 0.90 eV for O on Zn (3+, spin 1/2), 0.90 eV for O on Zn (+, spin 1/2), 0.90 eV for O on V (+, spin 1), 0.90 eV for O on V (2+, spin 1/2), 0.90 eV for the Zn vacancy (−, spin 1/2), 1.07 eV for Zn on O (2−) and 0.53 eV for V on O (3−, spin 1)."]}, "run_times": {"this_property": ["Our DFT code, r²SCAN single point (18 atoms, 50 k-points): 10 s on 4 vCPUs (AMD EPYC).", "Our DFT code, HSE06 single point with band energies (18 atoms, 25 k-points, bands at 3 k-points): 56 s on 16 vCPUs (AMD EPYC).", "Our DFT code, r²SCAN single point with band energies (18 atoms, 108 k-points, bands at 4 k-points): 11 s on 4 vCPUs (AMD EPYC).", "Our DFT code, r²SCAN DFPT Γ-point phonons, permittivity and Born charges with their ground state (18 atoms, 50 k-points, further k-points of its own for the field's response): 32 s on 16 vCPUs (AMD EPYC).", "pydefect, finite-size charge corrections, 259 runs: 2 to 5 s each on 4 vCPUs, summing to 11 min.", "Its runs, timed or not, include those on the perfect crystal, and any on an element, but not those behind its hull of competing phases."]}}